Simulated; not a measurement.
{"material": "amorphous Sb₃₁Ge₂₂Se₄₇", "nominal_atomic_percent": {"Ge": 22.0, "Sb": 31.0, "Se": 47.0}, "how_its_cells_were_made": "A learned potential (a NEP) cooled 6 melts of about 100 atoms (starting temperature 1200 K) at 0.7 K/ps, under 0.3 GPa, and another, PET-MAD, annealed them. VASP, in r²SCAN+rVV10 without spin, then relaxed each glass's atoms and volume at 0 K. The melts were cooled under a load, which was chosen to bring six trial glasses near their measured densities. So fast a quench leaves more disorder than a real glass has, and the composition may really crystallise or unmix.", "cells": 6, "density": {"method": "The volume that VASP's r²SCAN+rVV10 gave after the learned potential's quench.", "known_error": "It was about 4% under the measured density in 32 chalcogenide glasses and films.", "g_per_cm3": 5.15}, "thermal_conductivity": {"method": "Calculated by the harmonic theory of Allen and Feldman, in r²SCAN+rVV10 without spin, by our plane-wave PAW DFT code. That relaxed each cell's atoms again at its volume, to 0.003 eV/Å, and found its force constants by perturbation theory, at 300 eV and Γ. They were interpolated to 4×4×4 wavevectors, with the long-ranged forces of the Born charges. Those forces are left out in cell 1, and the levels there are smeared by 0.05 eV. A mode's diffusivity sums its couplings to the others by the heat flux, and we gave that sum's delta function a Gaussian's standard deviation of 0.36 to 0.37 meV, which is four spacings of the lower half of the modes. The modes have Bose–Einstein statistics, and the structure is frozen at every temperature. Anharmonicity, the long free paths of sound waves, any electrons' heat and a film's interfaces are left out.", "known_error": "It usually reads low, and it failed its check on changes. For about 35 chalcogenide glasses and films at room temperature, it gave a median of about 0.75 of the measured value, and 0.6 to 1.15 for eight in ten. Most bulk selenides read about 0.7, as did Ge₂Sb₂Te₅, the best-measured film, while one laboratory's films and two Te-rich glasses mostly read high. It followed the changes among bulk Ge–Ga–Se glasses, but among like tellurides it did worse than assuming none. Other temperatures are unchecked, and many such glasses soften or crystallise below 600 K.", "numerical_tests": "In tests on about ten chalcogenide cells, another k-point moved the value at 300 K by up to 4%, and the recommended 500 eV by about 1% at most. Leaving out the Born charges' forces lowered it by 2 to 6%. VASP's force constants, with our own sum, gave 7% more in one cell. Twice the atoms moved GeSe₂'s by −1 ± 3%.", "at_300_k_w_per_m_k": 0.161, "its_standard_error_over_the_cells": 0.006, "by_cell_at_300_k_w_per_m_k": {"1": 0.181, "2": 0.154, "3": 0.148, "4": 0.153, "5": 0.177, "6": 0.15}, "thermal_diffusivity_at_300_k_mm2_per_s": 0.118, "by_temperature_w_per_m_k": {"100 K": 0.147, "150 K": 0.155, "200 K": 0.158, "250 K": 0.16, "300 K": 0.161, "400 K": 0.162, "500 K": 0.162, "600 K": 0.162}, "notes_on_the_results": {"cautions": ["Cell 1: Its response to a field was very uneven, or off by over 10% by the program's estimate, so it was run again without the field."]}}, "minimum_thermal_conductivity": {"method": "Cahill and Pohl's formula, for comparison, with the speeds of sound from Voigt's averages of VASP's r²SCAN+rVV10 elastic constants. For those a learned potential proposed how the ions follow a strain.", "known_error": "It reads high. For about 35 chalcogenides, the value at 300 K was a median 1.3 times the measured one, and 1.1 to 2.1 for eight in ten. Such cells' Young's moduli average about 14% under the measured ones, so the speeds are probably a little low.", "longitudinal_and_transverse_speeds_km_per_s": [2.5, 1.37], "at_300_k_w_per_m_k": 0.3, "at_high_temperature_w_per_m_k": 0.31}, "thermodynamics": {"method": "Our harmonic sums over the same r²SCAN+rVV10 modes of our DFT code, at constant volume.", "known_error": "They weren't checked against measurements. They leave out anharmonicity, expansion, the glass transition and the configurational entropy.", "heat_capacity_j_per_g_k": {"100 K": 0.202, "150 K": 0.236, "200 K": 0.251, "250 K": 0.259, "300 K": 0.263, "400 K": 0.268, "500 K": 0.27, "600 K": 0.272}, "vibrational_entropy_at_300_k_j_per_k_and_mole_of_atoms": 42.8, "zero_point_energy_mev_per_atom": 24.0}, "vibrations": {"method": "Our sums over the same harmonic r²SCAN+rVV10 modes and Allen–Feldman diffusivities of our DFT code, with the cells pooled. A participation ratio is 1 where all atoms share a mode's energy equally.", "known_error": "They weren't checked against measurements. In four cells of various glasses, VASP's wavenumbers agreed within about 5 cm⁻¹ (root mean square). So small a cell describes the lowest band poorly, and overstates a localised mode's participation ratio.", "columns": ["per cent of the modes", "their mean diffusivity in mm²/s", "per cent of the conductivity at 300 K", "their mean participation ratio at Γ", "per cent of the infrared intensity at Γ, by the Born charges of cells 2, 3, 4, 5 and 6"], "by_wavenumber_per_cm": {"0 to 20": [2.0, 0.548, 9.7, 0.34, 0.3], "20 to 40": [8.2, 0.316, 22.7, 0.48, 1.8], "40 to 60": [11.9, 0.22, 23.1, 0.49, 4.0], "60 to 80": [12.4, 0.163, 17.8, 0.47, 5.6], "80 to 100": [11.0, 0.114, 10.8, 0.41, 6.7], "100 to 120": [7.4, 0.071, 4.5, 0.32, 6.2], "120 to 140": [5.0, 0.039, 1.7, 0.2, 6.0], "140 to 160": [6.6, 0.038, 2.2, 0.17, 8.9], "160 to 180": [7.2, 0.038, 2.3, 0.16, 12.4], "180 to 200": [6.7, 0.038, 2.1, 0.16, 12.9], "200 to 220": [6.7, 0.03, 1.6, 0.14, 8.1], "220 to 240": [4.6, 0.015, 0.5, 0.08, 7.0], "240 to 260": [4.5, 0.018, 0.6, 0.08, 9.3], "260 to 280": [3.3, 0.012, 0.3, 0.07, 6.2], "280 to 300": [1.8, 0.007, 0.1, 0.06, 3.5], "300 to 320": [0.7, 0.002, 0.0, 0.03, 1.3]}}, "dielectric_response": {"method": "Perturbation theory in r²SCAN+rVV10 by our DFT code, on one shifted k-point, with the ions' part from the harmonic modes at Γ. One soft mode can dominate that part in a cell, so these are medians over cells 2, 3, 4, 5 and 6.", "known_error": "These weren't checked against measurements, and defect levels in a quenched cell's gap can inflate them. In 99 chalcogenide cells the electronic constant was a median 6% above that of a method in VASP, and the static one 9%. In cells 2, 3, 4, 5 and 6, the program warned that the k-points may be too few for this response.", "electronic_dielectric_constant": 12.1, "static_dielectric_constant": 23.1, "mean_born_charges_e": {"Ge": 2.17, "Sb": 1.63, "Se": -2.02}}, "run_times": ["r²SCAN+rVV10 relaxation, perturbation theory with a field and Allen–Feldman sums in our DFT code, 6 runs (98 to 102 atoms): 942 to 1,241 s each on 16 vCPUs (AMD EPYC).", "r²SCAN+rVV10 relaxation, perturbation theory and Allen–Feldman sums in our DFT code (98 atoms): 862 s on 16 vCPUs (AMD EPYC)."]}